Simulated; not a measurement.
{"formula": "Li4PbCrO6", "space_group": "C2", "property": "magnetic ground state among collinear orders", "method": {"name": "r²SCAN", "program": "dft", "known_error": "On insulators without a U in our tests, it told rightly whether a magnet has a net moment or is an antiferromagnet in 124 of 135, missed measured ordered moments by 0.4 μB on average, and gave an order to 9 of 22 that really have none. Its competing phases and elements may have used any of our builds. Put on one zero, their energies agreed within 0.13 meV per atom in nine of ten, but about one magnetic run in fifty ended in another state."}, "notes": ["The moments are spins alone, and a site's is that within a sphere whose radius is about 0.4 of its atom's shortest bond.", "A label such as O2 counts that element's sites, in the structure's order.", "The values with spin–orbit coupling rest on a further run, with no atom moved and the spins started along c. All the others leave it out."], "caution": "Some of these results are doubtful; see the notes after them.", "structure": {"cell": {"a": 5.261, "b": 9.222, "c": 5.128, "beta": 108.56}, "sites": [["Li", "2a", 0, 0, 0], ["Li", "2a", 0, 0.2837, 0], ["Li", "2a", 0, 0.6782, 0], ["Li", "2b", 0, 0.8088, 0.5], ["Pb", "2b", 0, 0.4845, 0.5], ["Cr", "2b", 0, 0.1469, 0.5], ["O", "4c", 0.2362, 0.1517, 0.269], ["O", "4c", 0.2182, 0.0146, 0.7341], ["O", "4c", 0.2194, 0.3058, 0.7322]], "relaxed_in": "r²SCAN", "starting_structure": "a calculated one from the Open Quantum Materials Database"}, "values": {"magnetic_order": "antiferromagnetic", "kind_of_order_is_decided_in_this_method": true, "net_moment_μB_per_formula_unit": 0.0, "site_moments_μB": {"Cr": [1.62, -1.62], "O2": [0.06, -0.06]}, "with_spin_orbit": {"sizes_of_spin_moments_μB": {"Cr": 1.62}}, "without_it_on_the_same_k_points": {"sizes_of_spin_moments_μB": {"Cr": 1.62}}, "list_of_orders": [{"order": "the ground state's order (spins opposed in none of the Cr–Cr pairs at 5.13 Å, all at 5.26 Å and half at 5.30 Å)", "energy_meV_per_magnetic_atom": -10.3}, {"order": "spins opposed in all of the Cr–Cr pairs at 5.13 Å, all at 5.26 Å and half at 5.30 Å", "energy_meV_per_magnetic_atom": -10.2}, {"order": "parallel spins", "energy_meV_per_magnetic_atom": 0}, {"order": "spins opposed in all of the Cr–Cr pairs at 5.13 Å, none at 5.26 Å and none at 5.30 Å", "energy_meV_per_magnetic_atom": 0.2}]}, "ground_state": {"method": "r²SCAN", "program": "dft", "energy_above_hull_meV_per_atom": 88}, "notes_on_the_results": {"notes": ["By their coarse meshes of k-points, the list's energies can be several meV off.", "Spins are parallel out to 5.13 Å, and opposed in all of the Cr–Cr pairs at 5.26 Å and in half at 5.31 Å. The spins form alternating (110) layers, 4.4 Å apart.", "This is the lowest state found from seven collinear starts. The list's distances and energies, per Cr, are from rougher runs with fewer k-points, on the structure relaxed from parallel spins. With the two compared states relaxed and with the full k-points, this state lies 10.9 meV per Cr below parallel spins. The list leaves out further states, from +8.0 up.", "Without a U, the gap in r²SCAN of a compound with moments on an open d shell can be several times too narrow."]}}